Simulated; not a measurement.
{"formula": "Sc9Mg3O2", "space_group": "P-3m1", "property": "a calculation that gave no result", "of": {"calculation": "magnetocrystalline anisotropy", "settings": {"functional": "r2SCAN", "self-consistent": false}}, "method": {"name": "magnetocrystalline anisotropy, for the crystal as relaxed in r²SCAN", "program": "dft"}, "caution": "The crystal's structure or ground state is in some doubt; see the notes after the results.", "structure": {"cell": {"a": 6.397, "c": 7.84}, "sites": [["Sc", "3e", 0.5, 0, 0], ["Sc", "6i", 0.1698, 0.8302, 0.3275], ["Mg", "1a", 0, 0, 0], ["Mg", "2d", "1/3", "2/3", 0.6643], ["O", "2d", "1/3", "2/3", 0.1584]], "relaxed_in": "r²SCAN", "starting_structure": "a calculated one from the Alexandria database"}, "ground_state": {"method": "r²SCAN", "program": "dft", "energy_above_hull_meV_per_atom": 36, "magnetic_order": "ferromagnetic", "kind_of_order_is_decided_in_this_method": false}, "notes_on_the_results": {"notes": ["The anisotropy is not settled, since the spins' response to spin–orbit coupling could not be solved.", "The remaining notes are on the crystal's structure and ground state.", "The magnetic order is undecided, since the lowest states are too close to rank with confidence. DFT often gives a metal weak moments that the real one lacks, so this one's may not be real."]}, "run_times": {"this_calculation": ["r²SCAN single point with force-theorem magnetic anisotropy, stopped by an error (14 atoms, 144 k-points, spin-polarised): 39 s on 16 vCPUs (AMD EPYC)."]}}